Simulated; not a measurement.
{"material": "amorphous La₆₄Si₁₈Zr₁₈ oxide", "family": "amorphous high-κ oxides", "design": {"base": "La", "second": "Si", "second_percent": 18, "third": "Zr", "third_percent": 18, "fourth": null, "fourth_percent": 0, "nitrogen": 0}, "nominal_atomic_percent": {"La": 23.88, "O": 62.69, "Si": 6.72, "Zr": 6.72}, "method": "One cell of this glass, which learned potentials quenched from the melt and DFT then relaxed. One cell's values scatter about the glass's. Springs kept the hot anions from pairing. So fast a quench leaves more disorder than a real glass has, and the composition may really crystallise or unmix. VASP then calculated the cells in r²SCAN+rVV10 at one k-point, without spin. A cell counts as relaxed if no force is over 0.15 eV/Å. A learned potential proposes how the ions follow a strain or a field, and directions in which it slides are pinned. That can leave one cell's modulus a fifth too high. The moduli are Voigt's averages, an upper bound. Neighbours are counted within 1.32 times the cation's usual distance to its three nearest anions, and their means are over the cations. The mean bond length averages each kind of bond's median. The formation energy is from the elements' crystals and molecules, whose runs had their own cutoff and k-meshes, with no correction. The electrons' responses are plain r²SCAN's. The spectrum is of independent electrons on a finer mesh, with the empty bands raised by HSE06's shift. Tauc's line is fitted where α is 30,000 to 200,000 per cm, and no gap is given where it ends well below the cells' lowest transitions. The index is at 633 nm, from ε∞ in a finite field, with that spectrum's dispersion.", "check_against_measurements": {"summary": "Against measurements on dense films and bulk glasses of oxides and oxynitrides, this method's mean error, and its root-mean-square error in a change, were: density 1% low and 5% (45 cases); Young's modulus 18% low and 21% (29 cases); index 1% high and 3% (34 cases); dielectric constant κ 3% low and 37% (76 cases); Tauc gap 13% low and 23% (31 cases, and 1 with no value). Over amorphous materials of all sorts, they were 1% high and 2% for 50 bond lengths, and 1% high and 13% for 53 coordination numbers. No formation energy or thermal conductivity was compared.", "properties": {"density": {"bar": "met", "least_change_taken_as_resolved": "12%"}, "Young's modulus": {"bar": "missed, with an error in a change of 21% (23% among films), against a bar of 11% and 64% for predicting no change", "least_change_taken_as_resolved": "26%"}, "refractive index": {"bar": "missed, with an error in a change of 4.1% among films, against a bar of 3.5% and 19% for predicting no change", "least_change_taken_as_resolved": "7%"}, "dielectric constant κ": {"bar": "missed, with an error in a change of 37% (45% among films), against a bar of 15% and 90% for predicting no change", "least_change_taken_as_resolved": "57%"}, "Tauc gap": {"bar": "missed, with an error in a change of 23%, against a bar of 9% and 39% for predicting no change", "least_change_taken_as_resolved": "26%"}, "mean bond length": {"bar": "missed, with an error in a change of 2.7% among films, against a bar of 2% and 22% for predicting no change", "least_change_taken_as_resolved": "4%"}, "mean coordination number": {"bar": "missed, with an error in a change of 13% (15% among films), against a bar of 10% and 69% for predicting no change", "least_change_taken_as_resolved": "17%"}}}, "known_limit": "In the comparison with measurements, five of nine films with much La or Zr had a calculated κ of 1.6 to 1.8 times the measured one, though two of LaLuO₃ had a third too little. So a rise in κ that comes from adding either may not be real.", "atoms_in_the_cell": {"La": 24, "O": 62, "Si": 7, "Zr": 6}, "density_g_per_cm3": 5.616, "youngs_modulus_gpa": 96.261, "mean_coordination": 6.378, "mean_bond_length_angstrom": 2.334, "formation_energy_ev_per_atom": -3.631, "static_dielectric_constant": 20.301, "refractive_index": 1.996, "tauc_gap_ev": 5.3, "bulk_modulus_gpa": 95.579, "shear_modulus_gpa": 36.13, "electronic_dielectric_constant": 3.872, "hse06_gap_between_levels_at_gamma_ev": 5.253, "failures": [], "structure_from_the_learned_potential": {"cubic_cell_side_angstrom": 11.484, "positions_angstrom": {"La": [[6.283, 3.364, 10.351], [2.687, 3.576, 0.147], [4.483, 6.725, 8.834], [11.209, 7.461, 5.479], [4.598, 6.519, 3.52], [0.916, 11.276, 10.989], [3.413, 9.47, 6.029], [6.264, 9.423, 2.571], [6.478, 11.106, 8.52], [7.534, 8.395, 5.875], [9.994, 5.591, 0.153], [6.005, 4.109, 6.19], [0.918, 2.659, 5.143], [1.615, 7.504, 11.413], [10.386, 9.126, 1.986], [10.467, 8.869, 9.009], [0.722, 5.015, 8.802], [9.639, 11.292, 4.925], [8.991, 2.265, 7.872], [8.102, 3.471, 2.919], [7.171, 8.235, 10.758], [2.687, 0.191, 2.919], [8.457, 0.242, 0.011], [3.385, 1.965, 7.915]], "O": [[10.125, 1.29, 9.964], [2.258, 7.018, 2.374], [5.262, 9.274, 9.93], [5.885, 7.186, 1.393], [9.497, 7.573, 7.255], [3.284, 8.808, 8.339], [1.851, 3.673, 7.029], [10.223, 2.88, 0.58], [11.212, 9.998, 6.522], [6.004, 5.899, 10.613], [7.787, 5.807, 6.061], [7.941, 0.461, 6.636], [10.996, 6.823, 1.981], [9.943, 4.772, 7.087], [6.091, 11.348, 1.243], [7.676, 5.179, 1.027], [10.526, 11.435, 1.07], [9.258, 1.441, 3.119], [7.38, 4.185, 8.334], [11.459, 3.483, 3.069], [6.998, 2.234, 1.006], [4.267, 4.856, 7.553], [8.296, 10.029, 9.684], [5.047, 4.575, 1.184], [3.887, 7.152, 5.804], [1.943, 0.23, 6.643], [1.482, 1.399, 1.236], [0.448, 10.951, 8.755], [2.987, 2.089, 4.188], [7.384, 10.555, 4.294], [8.832, 6.858, 9.995], [8.469, 3.375, 5.418], [6.106, 4.343, 3.719], [3.949, 4.529, 4.885], [6.338, 7.766, 4.178], [1.289, 5.459, 4.678], [11.306, 9.2, 11.144], [9.706, 8.964, 4.326], [10.097, 3.954, 9.722], [7.386, 1.48, 9.562], [5.769, 10.089, 6.537], [2.716, 5.817, 10.135], [0.829, 5.013, 0.602], [4.326, 1.844, 1.63], [5.393, 1.753, 6.669], [4.402, 11.089, 4.495], [1.586, 8.678, 4.452], [6.11, 1.646, 3.424], [1.445, 9.546, 1.966], [1.304, 6.613, 7.2], [2.73, 4.326, 2.432], [0.865, 2.701, 10.187], [3.809, 8.929, 3.07], [10.966, 1.14, 6.729], [6.784, 7.292, 8.113], [4.002, 11.329, 8.944], [9.877, 5.505, 4.437], [2.744, 9.701, 10.775], [0.421, 0.685, 3.791], [11.439, 6.787, 9.984], [8.208, 9.384, 1.092], [4.157, 2.784, 9.913]], "Si": [[9.104, 4.871, 5.672], [10.745, 2.672, 10.521], [6.134, 5.704, 0.766], [0.445, 11.32, 7.174], [2.23, 8.543, 2.973], [3.758, 9.828, 9.525], [5.881, 1.346, 1.801]], "Zr": [[0.855, 5.301, 2.667], [8.344, 6.044, 8.201], [6.084, 0.288, 5.274], [11.077, 1.637, 2.167], [2.703, 5.512, 6.194], [4.27, 3.335, 3.237]]}}, "structure_relaxed_by_dft": {"cubic_cell_side_angstrom": 11.445, "positions_angstrom": {"La": [[6.259, 3.353, 10.318], [2.682, 3.561, 0.157], [4.458, 6.702, 8.777], [11.174, 7.458, 5.463], [4.582, 6.493, 3.51], [0.929, 11.24, 10.963], [3.389, 9.44, 6.031], [6.261, 9.384, 2.565], [6.44, 11.08, 8.491], [7.502, 8.364, 5.87], [9.956, 5.56, 0.161], [5.995, 4.108, 6.174], [0.893, 2.629, 5.152], [1.602, 7.482, 11.372], [10.355, 9.108, 1.979], [10.433, 8.847, 8.978], [0.719, 5.005, 8.78], [9.603, 11.263, 4.901], [8.955, 2.25, 7.842], [8.085, 3.449, 2.913], [7.138, 8.214, 10.707], [2.671, 0.182, 2.93], [8.434, 0.25, 0.019], [3.375, 1.983, 7.872]], "O": [[10.098, 1.276, 9.912], [2.26, 6.997, 2.357], [5.238, 9.246, 9.881], [5.871, 7.169, 1.396], [9.47, 7.549, 7.227], [3.236, 8.768, 8.327], [1.819, 3.672, 7.011], [10.187, 2.863, 0.575], [11.187, 9.948, 6.504], [5.975, 5.892, 10.568], [7.778, 5.773, 6.039], [7.918, 0.445, 6.618], [10.964, 6.815, 1.961], [9.941, 4.747, 7.059], [6.042, 11.29, 1.21], [7.648, 5.14, 1.008], [10.503, 11.399, 1.065], [9.206, 1.41, 3.075], [7.366, 4.163, 8.313], [11.388, 3.471, 3.079], [6.972, 2.221, 0.992], [4.241, 4.805, 7.535], [8.262, 10.0, 9.627], [5.01, 4.566, 1.185], [3.899, 7.131, 5.824], [1.942, 0.242, 6.603], [1.48, 1.411, 1.24], [0.479, 10.914, 8.731], [2.964, 2.087, 4.2], [7.362, 10.519, 4.279], [8.802, 6.834, 9.973], [8.462, 3.335, 5.403], [6.088, 4.308, 3.709], [3.929, 4.521, 4.871], [6.334, 7.714, 4.165], [1.29, 5.486, 4.661], [11.271, 9.175, 11.109], [9.687, 8.951, 4.303], [10.064, 3.947, 9.679], [7.358, 1.478, 9.533], [5.745, 10.049, 6.52], [2.707, 5.813, 10.092], [0.809, 4.979, 0.595], [4.289, 1.837, 1.622], [5.399, 1.773, 6.641], [4.371, 11.06, 4.501], [1.601, 8.665, 4.435], [6.08, 1.621, 3.406], [1.45, 9.533, 1.947], [1.302, 6.617, 7.18], [2.705, 4.308, 2.447], [0.88, 2.683, 10.146], [3.82, 8.915, 3.045], [10.925, 1.138, 6.714], [6.765, 7.256, 8.082], [3.952, 11.298, 8.906], [9.852, 5.48, 4.395], [2.74, 9.668, 10.77], [0.403, 0.662, 3.787], [11.384, 6.771, 9.949], [8.19, 9.367, 1.079], [4.144, 2.772, 9.879]], "Si": [[9.099, 4.839, 5.644], [10.717, 2.66, 10.473], [6.108, 5.686, 0.76], [0.454, 11.279, 7.15], [2.241, 8.525, 2.949], [3.73, 9.797, 9.501], [5.847, 1.328, 1.779]], "Zr": [[0.842, 5.283, 2.663], [8.333, 6.014, 8.181], [6.061, 0.296, 5.254], [11.052, 1.636, 2.164], [2.686, 5.499, 6.179], [4.261, 3.313, 3.237]]}}, "run_times": ["melt and quench on the learned potential PET-MAD-S 1.6 (with VASP's single points, to correct its pressure), 6 runs (99 to 102 atoms): 3,969 to 7,747 s each on 4 vCPUs (AMD EPYC, Intel Xeon).", "r²SCAN+rVV10 relaxation in VASP, 6 runs (99 to 102 atoms): 460 to 2,014 s each on 16 vCPUs (AMD EPYC, Intel Xeon).", "r²SCAN response to a field in VASP, 4 runs (99 to 102 atoms): 2,842 to 5,243 s each on 16 vCPUs (AMD EPYC, Intel Xeon).", "r²SCAN+rVV10 force constants in VASP, 4 runs (99 to 102 atoms): 1,135 to 3,168 s each on 16 vCPUs (AMD EPYC).", "r²SCAN+rVV10 elastic constants in VASP, 6 runs (99 to 102 atoms): 1,913 to 5,215 s each on 16 vCPUs (AMD EPYC, Intel Xeon).", "HSE06 levels in VASP, 4 runs (99 to 102 atoms): 442 to 723 s each on 16 vCPUs (AMD EPYC, Intel Xeon).", "r²SCAN optical spectrum in VASP, 4 runs (99 to 102 atoms): 1,333 to 1,672 s each on 16 vCPUs (AMD EPYC, Intel Xeon)."]}